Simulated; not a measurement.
{"formula": "CdZnSe2", "space_group": "Cm", "property": "point defect", "of": {"defect": "interstitial H"}, "method": {"name": "HSE06 supercell at one k-point, with the atoms held where r²SCAN+rVV10 left them after a search in PBEsol, and corrected for its size", "program": "VASP 6.6.1, with our DFT code for the band gap and the permittivities, and pydefect 0.10.1 for the correction", "known_error": "Hydrogen's levels were 0.09 eV from measured ones on average in eight semiconductors."}, "notes": ["Charges from +1 to −1 were calculated, in a supercell of 48 atoms whose images lie 11.0 Å apart. There, at one mean-value k-point, away from Γ, VASP relaxed eleven defect structures with PBEsol, and then, with r²SCAN+rVV10, the best at each charge that the defect held. A relaxation stops, often at its first step in the second functional, once it is predicted to gain under 4 meV more in the first or 8 meV in the second, and that gain is counted. One that runs out of steps may have up to 50 meV left. The size correction (after Kumagai and Oba) uses a static permittivity of 9.7 to 9.8 by axis.", "Only its likeliest places were calculated, so a lower one may have been missed. Only the nearest neighbours are listed, so longer bonds may be left out.", "The remaining notes are on the crystal's structure and ground state.", "The gap in r²SCAN+rVV10 is typically 20 to 30% too narrow, by our tests."], "structure": {"cell": {"a": 13.726, "b": 4.123, "c": 7.23, "beta": 99.62}, "sites": [["Cd", "2a", 0, 0, 0], ["Cd", "2a", 0.2438, 0, 0.7335], ["Zn", "2a", 0.4926, 0, 0.484], ["Zn", "2a", 0.7485, 0, 0.2447], ["Se", "2a", 0.1949, 0, 0.0709], ["Se", "2a", 0.4381, 0, 0.7878], ["Se", "2a", 0.6731, 0, 0.5285], ["Se", "2a", 0.9295, 0, 0.3179]], "relaxed_in": "r²SCAN+rVV10", "starting_structure": "a calculated one from the Alexandria database"}, "values": {"host_band_gap_eV": 1.85, "stable_charges": [1, -1], "transition_levels": [{"charges": "+1/-1", "above_valence_band_eV": 1.57, "below_conduction_band_eV": 0.27}]}, "ground_state": {"method": "r²SCAN+rVV10", "program": "our DFT code", "energy_above_hull_meV_per_atom": 10, "magnetic_order": "none"}, "notes_on_the_results": {"notes": ["VASP then ran HSE06 on three of the defect's structures and on the perfect cell, with the atoms held. Those are the states that were stable in r²SCAN or might become so, and the hybrid hasn't tested any other charge. The valence-band top is the perfect cell's highest level, moved by r²SCAN's step from its k-point to the true top, and the gap of 1.8 eV is HSE06's by our DFT code.", "As the Fermi level rises through the gap, the defect's charge goes from +1 to −1. (+1/−1) lies 1.57 eV above the valence-band top and 0.27 eV below the conduction-band bottom. It takes more than one electron at once (negative U), and there the charge 0 lies 0.26 eV higher by a hydrogen-like estimate.", "Counting from the valence-band top, the study from r²SCAN+rVV10's energies, in the same gap, has (+1/−1) at 1.40 eV.", "At a charge of +1, it has 1 Se at 1.49 Å. At a charge of −1, it has 1 Zn at 1.79 Å and 2 Cd at 2.13 Å.", "The remaining notes are on the crystal's structure and ground state.", "Another structure of this formula, one built by analogy in space group I-42d, lies 5 meV per atom below the crystal."]}, "run_times": {"this_property": ["Our DFT code, r²SCAN single point, 2 runs (8 atoms): 9 s (48 k-points) and 24 s (200 k-points) on 4 vCPUs (AMD EPYC).", "Our DFT code, r²SCAN single point with band energies, 3 runs (8 atoms): from 8 s (48 k-points, bands at 5 k-points) to 26 s (48 k-points, bands at 108 k-points) on 4 vCPUs (AMD EPYC), summing to 51 s.", "Our DFT code, HSE06 single point (8 atoms, 80 k-points): 1.8 min on 16 vCPUs (AMD EPYC).", "Our DFT code, r²SCAN DFPT Γ-point phonons, permittivity and Born charges with their ground state (8 atoms, 128 k-points, 363-point k-mesh for the density and further k-points of its own for the field's response): 2.2 min on 16 vCPUs (AMD EPYC).", "pydefect, finite-size charge corrections, 13 runs: 2 to 3 s each on 4 vCPUs, summing to 27 s.", "Its runs, timed or not, include those on the perfect crystal, and the semilocal search for the defect's structures."]}}